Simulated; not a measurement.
{"formula": "La2Ce2H9", "space_group": "I4/mmm", "property": "Bader charges", "method": {"name": "r²SCAN, with Bader's analysis of the density", "program": "our DFT code", "known_error": "In our tests on over 100 crystals, our DFT code's and VASP's mean charges of an element differed by 0.01 e in the median, and by about 0.3 e at most, in perchlorates, where our DFT code's match a calculation with all the electrons."}, "notes": ["Sites are numbered by element in the order of the structure's list, and are given only where an element's atoms differ by 0.05 e or more.", "A Bader charge is not an oxidation state: in a salt it's usually smaller, and in an alloy it also counts how the atoms share the space.", "Our own script averages the atoms' charges, and gives any maximum of the density on a bond between two like atoms of a non-metal or metalloid to those atoms.", "The remaining notes are on the crystal's structure and ground state.", "r²SCAN leaves the 4f electron of trivalent Ce at the Fermi level, which can make an insulator a metal. A partly filled 4f shell has several states in r²SCAN, and a calculation can end in one that is up to 0.1 eV per atom above the lowest.", "r²SCAN can give a metal moments that are too large, or that the real one lacks, and can choose the wrong order."], "caution": "Some of these results are doubtful; see the notes after them.", "structure": {"cell": {"a": 5.577, "c": 11.243}, "sites": [["La", "4c", 0, 0.5, 0], ["Ce", "4e", 0, 0, 0.2451], ["H", "2a", 0, 0, 0], ["H", "16m", 0.2412, 0.2412, 0.3708]], "relaxed_in": "r²SCAN", "starting_structure": "a calculated one from the Open Quantum Materials Database"}, "values": {"mean_charges_e": null}, "ground_state": {"method": "r²SCAN", "program": "our DFT code", "energy_above_hull_meV_per_atom": 0, "magnetic_order": "ferromagnetic", "kind_of_order_is_decided_in_this_method": false}, "notes_on_the_results": {"notes": ["A run for this analysis departs from the ground state's: a moment differs by 1.91 μB. So one of the two isn't converged, or they are in different states. For that reason its figures, which follow, don't count as the crystal's values.", "Bader charges, in e, as each element's mean: La +1.66, Ce +1.62 and H −0.73.", "Where an element's atoms differ, their charges by site are: H1 −0.60 and H2 −0.75.", "The atoms' regions have mean volumes, in Å³, of: La 22.6, Ce 21.9 and H 9.5.", "The remaining notes are on the crystal's structure and ground state.", "The magnetic order is undecided, since the lowest states are too close to rank with confidence."]}, "run_times": {"this_property": ["Our DFT code, r²SCAN single point with Bader charges (26 atoms, 300 k-points, spin-polarised): 15 min on 16 vCPUs (Intel Xeon)."]}}